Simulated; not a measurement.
{"property": "binding energies and charge levels of a defect pair", "host": "4H-SiC", "formula": "SiC", "space_group": "P6_3mc", "defect": "Al on a site of Si next to N on a site of C", "symbol": "Al_Si–N_C", "method": "The defects' values and the gaps are calculated by DFT, and not measured. The main ones are the hybrid HSE06's, with r²SCAN's beside them where those were obtained. The program is the DFT code, a plane-wave PAW code, at 420 eV, with one mean-value k-point in each supercell. In every functional the cell is held at r²SCAN's lattice, and the host's sites and the distances between them are r²SCAN's. At each charge r²SCAN relaxed many starts in the small cell (sites, bonds made or broken, spins and random moves), and the best of those in the main cell. HSE06 then relaxed the best few at the charges that might be stable, with further starts where a carrier might settle on one atom. In the main cell the lowest states' energies add r²SCAN's change from that k-point to a 2×2×2 mesh. Charged cells have Kumagai and Oba's correction (Phys. Rev. B 89, 195205), by our own code, with the static permittivity. Band edges are the perfect crystal's in the same functional, a hybrid's from a coarse mesh plus r²SCAN's change to a fine one, and they aren't shifted to the measured gap. As a check of the size, r²SCAN's lowest structures were relaxed again in the large cell. There is no spin–orbit coupling, dispersion term or vibrational energy. Each run's spin is collinear and fixed. Open shells with no net spin were tried only on dangling bonds in a covalent crystal, or where some moments had turned over by themselves. Holes on separate anions were mostly tried only with parallel spins, so their net spin is undecided.", "known_error": "Against 60 measured levels of pairs, most of them in Si and none a deep one in an oxide, this method's HSE06 missed by 0.09 eV on average and by at most 0.42, so close levels or spins may be in the wrong order, and 14 of the 60 came out metastable or at or beyond a band's edge. Against 18 measured binding energies HSE06 missed by 0.21 eV on average and by at most 0.74, nearly always binding too strongly. Other functionals' values weren't checked against measurements. Levels in wide-gap oxides and nitrides are probably less sure, since they move with the share of exact exchange. The large cell moved about 95% of r²SCAN's levels and bindings by 0.09 eV or less, though it tends to move a layered host's further. Searching 61 defects again, with three times the random moves, found a lower state in HSE06 for 5 of them, by 0.2 to 0.5 eV, and at 7 of 183 stable charges.", "definitions": "The two parts are nearest neighbours of their kinds of site, and an interstitial lies beside its partner or on an atom beside it. A binding energy is the separate parts' energy less the pair's, so it's positive where they attract. At a fixed charge the parts share it in the cheapest way that their counted states allow, which may leave a hole (h⁺) or an electron (e⁻) to the crystal. At a given Fermi level each has its own stable charge, and electrons come and go at that level. A neutral defect is the lowest of its neutral state and its charged ones with their carriers given to the crystal, at the band's edge or self-trapped. Each charge has the lowest sites, shape and spin that were found for it, so a level may join states on unlike sites. Levels are thermodynamic. Stable charges, structures and unlabelled values are HSE06's. A level at or just beyond an edge is of a localised state, and may lie inside the real gap, above all where HSE06's is too narrow. Another functional's values are for the same charges, from its own valence band, and may lie outside its own gap. They're left out where no such state was obtained in it, or its lowest isn't counted. A state isn't counted if a carrier has over 30% of its weight spread on the far half of the atoms, so shallow, hydrogen-like levels are missing, and such a donor or acceptor shows as charged across the gap. Nor is one in which the host breaks down at an extreme charge, by joining its anions with more holes than the parts bring or by further atoms leaving their sites, though most that have a milder charge's shape do count, as do most pairs with v_O at +2. Such states weren't searched in full. A state's energy is its cell's less the perfect cell's, with its electrons exchanged at the valence band's top and no reservoir for its atoms. Its nearest atoms are in Å from its middle. An atom's moment is the spin in its share of the cell, which can be a neighbour's dangling bond's. A small v is a vacancy.", "notes_with_values_in_HSE06_unless_they_name_another_method": [], "band_gap_eV": {"HSE06": 3.14, "r2SCAN": 2.6}, "binding_energies": {"at_fixed_charge": [{"reaction": "Al_Si(-1) + N_C(+1) → Al_Si–N_C(0)", "binding_eV": {"HSE06": 1.06, "r2SCAN": 1.05, "r2SCAN_in_the_large_cell": 1.04}}], "by_fermi_level_in_HSE06": [{"fermi_level": "the valence band's top", "reaction": "Al_Si(0) + N_C(+1) + e⁻ → Al_Si–N_C(0)", "binding_eV": {"HSE06": 0.89}}, {"fermi_level": "mid-gap", "reaction": "Al_Si(-1) + N_C(+1) → Al_Si–N_C(0)", "binding_eV": {"HSE06": 1.06}}, {"fermi_level": "the conduction band's bottom", "reaction": "Al_Si(-1) + N_C(+1) → Al_Si–N_C(0)", "binding_eV": {"HSE06": 1.06}}], "between_neutral_defects_in_HSE06": {"binding_eV": {"HSE06": 4.03}, "with_their_carriers_in_the_crystal": ["N_C(+1)"]}, "further_apart_in_r2SCAN": {"charge": 0, "about": "Some pairings beyond nearest neighbours, on the nearest pair's kinds of site, each relaxed once at its spin, with no search. A negative energy means that it's bound more strongly.", "pairings": [{"sites_apart_Å": 3.61, "energy_above_the_nearest_pair_eV": {"r2SCAN": 0.67}}]}}, "stable_charges_in_HSE06": [0], "charge_transition_levels": [], "parts_alone": {"Al_Si": {"stable_charges_in_HSE06": [0, -1], "charge_transition_levels": [{"transition": "(0/-1)", "above_valence_band_eV": {"HSE06": 0.16}, "below_conduction_band_in_HSE06_eV": 2.98}]}, "N_C": {"stable_charges_in_HSE06": [1], "charge_transition_levels": []}}, "states": [{"method": "HSE06, with r²SCAN's change to the finer mesh in its energy", "charge": 0, "stable_for_fermi_levels_eV": [0.0, 3.14], "net_spin_μB": 0, "structure": "One Al lies on a 4-fold site of Si, with 3 C at 1.96 to 1.97 Å and 1 N at 2.00 Å. One N lies on a 4-fold site of C, with 3 Si at 1.86 to 1.87 Å and 1 Al at 2.00 Å. Those two atoms are 2.00 Å apart.", "energy_eV": {"HSE06": -35.791}, "of_which_Kumagai_Oba_correction_eV": 0, "nearest_atoms": ["Al 0.00 0.95 0.33", "N 0.00 -0.95 -0.33", "Si -1.54 -1.75 0.33", "Si 1.54 -1.75 0.33", "Si 0.00 -0.86 -2.19", "C -1.61 1.85 -0.32", "C 1.61 1.85 -0.32", "C 0.00 0.92 2.30"], "next_state_found": {"method": "HSE06, with r²SCAN's change to the finer mesh in its energy", "higher_by_eV": {"HSE06": 0.05}, "net_spin_μB": 0, "structure": "One Al lies on a 4-fold site of Si, with 3 C at 1.96 to 1.97 Å and 1 N at 2.00 Å. One N lies on a 4-fold site of C, with 3 Si at 1.86 to 1.87 Å and 1 Al at 2.00 Å. Those two atoms are 2.00 Å apart."}}], "search": {"charges_tried": [-2, -1, 0, 1, 2], "r2SCAN_relaxations_in_the_small_cell": 266, "r2SCAN_relaxations_in_the_main_cell": 10, "HSE06_relaxations": 3}, "host_crystal": {"lattice": "relaxed in r²SCAN", "primitive_cell_Å": ["3.0775 0.0000 0.0000", "-1.5388 2.6652 0.0000", "0.0000 0.0000 10.0765"], "atoms_Å": ["Si 0.0000 0.0000 10.0762", "Si 0.0000 0.0000 5.0380", "Si 0.0000 1.7768 2.5194", "Si 1.5388 0.8884 7.5577", "C 0.0000 0.0000 1.8885", "C 0.0000 0.0000 6.9268", "C 0.0000 1.7768 4.4143", "C 1.5388 0.8884 9.4526"], "static_permittivity_in_r2SCAN_xx_yy_zz": [9.7, 9.7, 10.4], "supercells": {"small": {"atoms": 96, "nearest_image_Å": 10.7}, "main": {"atoms": 160, "nearest_image_Å": 12.3, "matrix": [[0, 4, 0], [2, -1, -1], [-5, -2, 0]], "k_point": [0.188, 0.145, 0.25]}, "large": {"atoms": 320, "nearest_image_Å": 15.9}}}, "run_times": ["search of many r²SCAN relaxations, four at a time, in the small cell, 9 runs (96 atoms): 517 to 1,200 s each on 16 vCPUs (AMD EPYC).", "r²SCAN relaxation, in the main cell, 12 runs: 28 to 83 s each on 8 vCPUs (AMD EPYC).", "HSE06 band edges, in the primitive cell (8 atoms): 8 s on 32 vCPUs (AMD EPYC).", "r²SCAN band edges, in the primitive cell, 2 runs (8 atoms): 6 to 10 s each on 32 vCPUs (AMD EPYC).", "HSE06 relaxation, in the main cell, 4 runs: 5 to 6 s each on one H100.", "r²SCAN single point, in the main cell on 2×2×2 k-points, 8 runs: 23 to 51 s each on 16 vCPUs (AMD EPYC).", "r²SCAN single point, in the main cell, 3 runs: 21 to 23 s each on 8 vCPUs (AMD EPYC).", "r²SCAN relaxation, in the large cell: 31 s on 32 vCPUs (AMD EPYC).", "r²SCAN relaxation, in the large cell: 4 s on one H100."]}